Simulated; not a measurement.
{"material": "amorphous La₆₃Nb₃₇ oxide", "nominal_atomic_percent": {"La": 21.95, "Nb": 12.89, "O": 65.16}, "how_its_cells_were_made": "The learned potential PET-MAD-S 1.6 cooled 6 melts of about 100 atoms (starting temperature 3900 to 4300 K) at 86 to 94 K/ps, with its pressure corrected to DFT's, to 45% of their starting temperature, and then to 300 K in a few ps. VASP, in r²SCAN+rVV10 without spin, then relaxed each glass's atoms and volume at 0 K. Springs kept the hot anions from pairing. So fast a quench leaves more disorder than a real glass has, and the composition may really crystallise or unmix.", "cells": 6, "density": {"method": "The volume that VASP's r²SCAN+rVV10 gave after the learned potential's quench.", "known_error": "It was 4% from the measured density (root mean square) in 45 oxide glasses and dense films.", "g_per_cm3": 5.75}, "thermal_conductivity": {"method": "Calculated by the harmonic theory of Allen and Feldman, in r²SCAN+rVV10 without spin, by our plane-wave PAW DFT code. That relaxed each cell's atoms again at its volume, to 0.003 eV/Å, and found its force constants by perturbation theory, at 500 eV and Γ. They were interpolated to 4×4×4 wavevectors, with the long-ranged forces of the Born charges. A mode's diffusivity sums its couplings to the others by the heat flux, and we gave that sum's delta function a Gaussian's standard deviation of 0.88 to 0.96 meV, which is four spacings of the lower half of the modes. The modes have Bose–Einstein statistics, and the structure is frozen at every temperature. Anharmonicity, the long free paths of sound waves, any electrons' heat and a film's interfaces are left out.", "known_error": "It usually reads low, and it failed its check on films. For about 55 bulk oxide glasses at room temperature, it gave a median 0.8 of the measured value, and 0.65 to 1.1 for eight in ten. About a quarter of those were measured as diffusivities, which we multiplied by our own heat capacities. For 19 oxide and nitride films the median was 0.8 too, but that range was 0.5 to 1.6, and it predicted the changes between one laboratory's films no better than assuming none. In–Zn and In–Ga–Zn oxides read 0.45 to 0.75, and no oxide of Hf or Zr could be checked. Other temperatures are nearly unchecked, and the cold values can be much lower still, as Si₃N₄'s was at 100 K.", "numerical_tests": "In tests on three to fourteen oxide cells each, other k-points, a higher cutoff or HSE06 moved the value at 300 K by under 2%. Twice the atoms moved Al₂O₃'s by 2%, and SiO₂'s by −1 ± 8%. VASP's force constants, with our own sum, agreed within 3% in two cells.", "cautions": ["Some of these results are doubtful; see the notes after them."], "at_300_k_w_per_m_k": 0.706, "its_standard_error_over_the_cells": 0.02, "by_cell_at_300_k_w_per_m_k": {"1": 0.689, "2": 0.647, "3": 0.748, "4": 0.721, "5": 0.675, "6": 0.757}, "thermal_diffusivity_at_300_k_mm2_per_s": 0.325, "by_temperature_w_per_m_k": {"100 K": 0.388, "150 K": 0.513, "200 K": 0.601, "250 K": 0.663, "300 K": 0.706, "400 K": 0.76, "500 K": 0.79, "600 K": 0.807}, "notes_on_the_results": {"cautions": ["In cell 1, some interpolated modes away from Γ are imaginary, and are left out."]}}, "minimum_thermal_conductivity": {"method": "Cahill and Pohl's formula, for comparison, with the speeds of sound from Voigt's averages of VASP's r²SCAN+rVV10 elastic constants. For those a learned potential proposed how the ions follow a strain.", "known_error": "For about 75 oxides and nitrides, the value at 300 K was a median 1.0 times the measured one, and 0.7 to 1.6 for eight in ten. Such cells' Young's moduli average about a fifth under the measured ones, so the speeds are probably a tenth low.", "longitudinal_and_transverse_speeds_km_per_s": [4.6, 2.32], "at_300_k_w_per_m_k": 0.77, "at_high_temperature_w_per_m_k": 0.84}, "thermodynamics": {"method": "Our harmonic sums over the same r²SCAN+rVV10 modes of our DFT code, at constant volume.", "known_error": "They weren't checked against measurements. They leave out anharmonicity, expansion, the glass transition and the configurational entropy.", "heat_capacity_j_per_g_k": {"100 K": 0.181, "150 K": 0.257, "200 K": 0.312, "250 K": 0.35, "300 K": 0.377, "400 K": 0.412, "500 K": 0.431, "600 K": 0.442}, "vibrational_entropy_at_300_k_j_per_k_and_mole_of_atoms": 23.4, "zero_point_energy_mev_per_atom": 59.4}, "vibrations": {"method": "Our sums over the same harmonic r²SCAN+rVV10 modes and Allen–Feldman diffusivities of our DFT code, with the cells pooled. A participation ratio is 1 where all atoms share a mode's energy equally.", "known_error": "They weren't checked against measurements. In four cells of various glasses, VASP's wavenumbers agreed within about 5 cm⁻¹ (root mean square). So small a cell describes the lowest band poorly, and overstates a localised mode's participation ratio.", "columns": ["per cent of the modes", "their mean diffusivity in mm²/s", "per cent of the conductivity at 300 K", "their mean participation ratio at Γ", "per cent of the infrared intensity at Γ, by the Born charges of every cell"], "by_wavenumber_per_cm": {"0 to 50": [2.9, 0.711, 7.8, 0.2, 0.3], "50 to 100": [10.5, 0.463, 18.4, 0.25, 1.4], "100 to 150": [11.7, 0.371, 16.2, 0.32, 4.1], "150 to 200": [10.7, 0.293, 11.4, 0.41, 8.6], "200 to 250": [9.5, 0.238, 7.9, 0.41, 7.5], "250 to 300": [8.3, 0.23, 6.3, 0.35, 9.7], "300 to 350": [8.5, 0.273, 7.3, 0.35, 14.6], "350 to 400": [7.5, 0.276, 6.2, 0.34, 9.3], "400 to 450": [5.7, 0.286, 4.5, 0.29, 6.0], "450 to 500": [4.9, 0.294, 3.7, 0.24, 5.4], "500 to 550": [4.1, 0.274, 2.6, 0.2, 7.2], "550 to 600": [3.5, 0.298, 2.2, 0.2, 7.4], "600 to 650": [3.1, 0.346, 2.0, 0.22, 7.2], "650 to 700": [2.6, 0.393, 1.7, 0.22, 5.3], "700 to 750": [2.2, 0.335, 1.1, 0.17, 2.8], "750 to 800": [2.4, 0.134, 0.4, 0.11, 1.8], "800 to 850": [1.6, 0.051, 0.1, 0.07, 0.9], "850 to 900": [0.4, 0.024, 0.0, 0.03, 0.4]}}, "dielectric_response": {"method": "Perturbation theory in r²SCAN+rVV10 by our DFT code, on a shifted 2×2×2 mesh, with the ions' part from the harmonic modes at Γ. One soft mode can dominate that part in a cell, so these are medians over every cell.", "known_error": "These weren't themselves checked against measurements. In 356 oxide cells both constants were a median 2% above those of a method in VASP, whose static constant erred by about 25% against measured oxides. That one was 1.6 to 1.8 times too high for five of nine films with much La or Zr, and only 0.4 to 0.6 of the four highest measured constants, those of Nb₂O₅, SrTa₂O₆, LaLuO₃ and a bismuth borate.", "electronic_dielectric_constant": 4.35, "static_dielectric_constant": 23.9, "mean_born_charges_e": {"La": 4.27, "Nb": 5.44, "O": -2.51}}, "run_times": ["r²SCAN+rVV10 relaxation, perturbation theory with a field and Allen–Feldman sums in our DFT code, 6 runs (98 to 103 atoms): 599 to 756 s each on 16 vCPUs (AMD EPYC)."]}